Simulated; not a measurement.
{"formula": "LiPbNpCl6", "space_group": "P-31c", "property": "magnetic ground state among collinear orders", "method": {"name": "r²SCAN+rVV10", "program": "dft", "known_error": "On compounds of Ce, Yb and the actinides in our tests, it told rightly whether a magnet has a net moment or is an antiferromagnet in 29 of 41, and gave moments to 30 of 43 that have no magnetic order."}, "notes": ["The moments are spins alone, and a site's is that within a sphere whose radius is about 0.4 of its atom's shortest bond.", "The values with spin–orbit coupling rest on a further run, with no atom moved and the spins started along c. All the others leave it out. A small change in an actinide's spin doesn't show that the coupling matters little.", "A partly filled 5f shell has several states in r²SCAN, and a calculation can end in one that is up to 0.1 eV per atom above the lowest, with another gap and another ranking of the magnetic orders.", "The moments on neptunium are the spins alone, without the orbital moment, which opposes the spin and is usually as large or larger. The real moments on neptunium, and their order, may be quite different, or they may vanish.", "r²SCAN puts the filled 5f levels of neptunium too high and the empty ones too low, so the real gap may be much wider than r²SCAN's, as it was by 1.5 to 2 eV in our tests of three dioxides.", "With spin–orbit coupling a gap in r²SCAN+rVV10 is usually too narrow, so it needn't be nearer the real one than the gap without."], "caution": "Some of these results are doubtful; see the notes after them.", "structure": {"cell": {"a": 6.79, "c": 12.369}, "sites": [["Li", "2c", "1/3", "2/3", 0.25], ["Pb", "2b", 0, 0, 0], ["Np", "2d", "2/3", "1/3", 0.25], ["Cl", "12i", 0.0199, 0.3634, 0.1299]], "relaxed_in": "r²SCAN+rVV10", "starting_structure": "a calculated one from the Alexandria database"}, "values": {"magnetic_order": "antiferromagnetic", "kind_of_order_is_decided_in_this_method": false, "net_moment_μB_per_formula_unit": 0.0, "site_moments_μB": {"Np": [3.68, -3.68]}, "with_spin_orbit": {"sizes_of_spin_moments_μB": {"Np": 3.55}}, "without_it_on_the_same_k_points": {"sizes_of_spin_moments_μB": {"Np": 3.68}}, "list_of_orders": [{"order": "the ground state's order (spins opposed in 2/3 of the Np–Np pairs at 6.75 Å and 1/3 at 7.38 Å)", "energy_meV_per_magnetic_atom": -587}, {"order": "spins opposed in 2/3 of the Np–Np pairs at 6.75 Å and half at 7.38 Å", "energy_meV_per_magnetic_atom": -584}, {"order": "spins opposed in 2/3 of the Np–Np pairs at 6.75 Å and 2/3 at 7.38 Å", "energy_meV_per_magnetic_atom": -583}, {"order": "spins opposed in none of the Np–Np pairs at 6.75 Å and all at 7.38 Å", "energy_meV_per_magnetic_atom": -515}, {"order": "parallel spins", "energy_meV_per_magnetic_atom": 0}]}, "ground_state": {"method": "r²SCAN+rVV10", "program": "dft", "energy_above_hull_meV_per_atom": 80}, "notes_on_the_results": {"notes": ["By their coarse meshes of k-points, the list's energies can be several meV off.", "The magnetic order is undecided, since the states that were compared may fill their orbitals differently. The values are for the one that ends lowest. Spins are opposed in 2/3 of the Np–Np pairs at 6.79 Å and in 1/3 at 7.32 Å. The spins form (100) layers 2.0 to 3.9 Å apart, two up and two down. With its spins parallel, the net moment is 4.00 μB per formula unit, which counts the spin outside the spheres too.", "This is the lowest state, but for one that is told of below, found from six collinear starts. The list's distances and energies, per Np, are from rougher runs with fewer k-points, on the structure relaxed from parallel spins. With the two compared states relaxed and with the full k-points, this state lies 29 meV per Np below parallel spins. The list leaves out further states, from −515 up.", "Started afresh as the opposed orders were, parallel spins lie at −584 meV per Np too, with another filling of the orbitals. So the differences from parallel spins in the list aren't couplings of the spins, and the order is in doubt.", "An earlier run with moments ended about 60 meV per atom below the ground state that is given, in a state of the electrons that the final runs didn't find again. So the crystal's energy is probably too high by about that, and the differences between its magnetic orders are in doubt.", "In its magnetic order, a distortion strains the crystal by up to 0.9% and shifts atoms by up to 0.04 Å, which is averaged out in the structure that is given.", "The ground state's band edges weren't searched for again with spin–orbit coupling, so its gap with that may be too wide."]}}